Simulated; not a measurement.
{"formula": "NiCr2TiO6", "space_group": "R3", "property": "phonon spectrum", "method": {"name": "harmonic phonons by finite displacements in r²SCAN+U", "program": "The DFT code for the forces and phonopy 4.13 for the interpolation, with our own scripts for the force constants and sums", "known_error": "In our tests of r²SCAN on magnetic insulators, mostly with a U, the highest optical frequency at Γ, without any longitudinal shift, was typically 1% from the measured one and at worst 35% (17 crystals), and the entropy, which lacks the spins' part, up to 22% too low (4)."}, "notes": ["The force constants are from frozen waves at 4 distinct wavevectors, on a superlattice that is at least 10 Å across.", "The LO–TO splitting is from Born charges and ε∞ found by perturbation theory with PBEsol+U, on the crystal as relaxed in PBEsol+U, with a U of 2.8 eV on Cr and 6.2 eV on Ni, so the longitudinal modes and the highest frequency are less sure than the rest.", "The optical frequencies at Γ are without the shift of the longitudinal modes.", "The sums over the modes are given whether or not the crystal survives to each temperature, and leave out anharmonicity, thermal expansion and the spins' part.", "The forces are those of its calculated ferrimagnetic order at 0 K.", "An instability between the calculated wavevectors could be missed, as could a weak one to a uniform strain.", "The Debye temperature is that of a Debye spectrum with the same mean frequency, and can lie far from the usual one, which rests on the sound waves.", "The dispersion's lines are in the reciprocal axes of the conventional cell, and run from Γ up to the wave that doubles the primitive cell. A point with * is interpolated, which is least sure for the lowest branches, and can make a real mode imaginary. At ζ = 0 the longitudinal modes have their shift for that direction.", "Wavevectors q are in the reciprocal axes of the conventional cell.", "The remaining notes are on the crystal's structure and ground state.", "In our tests on oxides, the gap in r²SCAN with a U missed measured ones by 0.5 eV on average, and was about as often too wide as too narrow.", "r²SCAN+U can choose the wrong magnetic order, or give one to a crystal that really has none."], "values": {"has_imaginary_modes": false, "highest_frequency_cm-1": 730, "optical_frequencies_at_gamma_cm-1": [209, 246, 246, 256, 281, 281, 315, 315, 357, 357, 361, 408, 416, 416, 429, 461, 461, 491, 502, 502, 522, 570, 570, 597, 597, 637, 687], "highest_longitudinal_frequency_at_gamma_cm-1": 712, "frequencies_at_zone_boundary_cm-1": {"q = (0, 1/2, 1)": [146, 165, 181, 192, 210, 230, 233, 247, 278, 295, 306, 335, 346, 378, 392, 413, 421, 443, 462, 472, 497, 509, 531, 550, 567, 574, 613, 652, 666, 702], "q = (1/2, 0, 1/2)": [156, 160, 164, 170, 207, 216, 276, 283, 296, 303, 319, 333, 348, 359, 362, 402, 438, 445, 451, 474, 493, 500, 510, 543, 567, 582, 630, 650, 689, 710], "q = (0, 0, 3/2)": [158, 158, 163, 163, 197, 234, 259, 286, 286, 311, 320, 320, 382, 382, 382, 408, 408, 427, 453, 453, 507, 507, 543, 574, 574, 593, 593, 619, 675, 730]}, "dispersion_cm-1": {"(ζ, 0, 0)": {"ζ = 0": [0, 0, 0, 209, 246, 248, 256, 281, 289, 315, 317, 357, 361, 361, 408, 416, 422, 429, 461, 482, 491, 502, 522, 539, 570, 596, 597, 637, 687, 712], "ζ = 3/4*": [127, 140, 186, 206, 210, 216, 243, 265, 286, 312, 324, 339, 357, 364, 379, 413, 425, 437, 452, 473, 501, 507, 527, 555, 572, 584, 612, 629, 682, 713], "ζ = 3/2": [146, 165, 181, 192, 210, 230, 233, 247, 278, 295, 306, 335, 346, 378, 392, 413, 421, 443, 462, 472, 497, 509, 531, 550, 567, 574, 613, 652, 666, 702]}, "(ζ, ζ, 0)": {"ζ = 0": [0, 0, 0, 209, 246, 248, 256, 281, 289, 315, 317, 357, 361, 361, 408, 416, 422, 429, 461, 482, 491, 502, 522, 539, 570, 596, 597, 637, 687, 712], "ζ = 1/3*": [162, 172, 175, 178, 195, 216, 237, 269, 299, 307, 323, 328, 347, 361, 370, 412, 432, 443, 458, 472, 499, 507, 518, 524, 571, 576, 627, 666, 676, 700], "ζ = 1/2": [146, 165, 181, 192, 210, 230, 233, 247, 278, 295, 306, 335, 346, 378, 392, 413, 421, 443, 462, 472, 497, 509, 531, 550, 567, 574, 613, 652, 666, 702]}, "(0, 0, ζ)": {"ζ = 0": [0, 0, 0, 209, 246, 246, 272, 281, 281, 315, 315, 357, 357, 391, 408, 416, 416, 437, 461, 461, 502, 502, 512, 570, 570, 597, 597, 619, 669, 709], "ζ = 3/4*": [84, 89, 142, 212, 217, 221, 260, 270, 291, 324, 324, 357, 363, 374, 387, 414, 414, 438, 444, 469, 500, 509, 528, 573, 574, 585, 603, 619, 671, 721], "ζ = 3/2": [158, 158, 163, 163, 197, 234, 259, 286, 286, 311, 320, 320, 382, 382, 382, 408, 408, 427, 453, 453, 507, 507, 543, 574, 574, 593, 593, 619, 675, 730]}}, "density_of_states": {"bin_width_cm-1": 40, "percent_of_modes": [0, 0, 1, 4, 8, 7, 6, 8, 8, 6, 8, 8, 8, 5, 7, 4, 4, 5, 0]}, "mean_frequency_cm-1": 400, "mean_frequency_by_element_cm-1": {"Ni": 225, "Cr": 313, "Ti": 318, "O": 472}, "debye_temperature_of_the_mean_frequency_K": 768, "widest_gap_cm-1": 9, "branch_groups": [{"branches": 20, "range_cm-1": [0, 482], "kinetic_energy_percent": {"O": 46, "Cr": 27, "Ni": 15, "Ti": 13}}, {"branches": 9, "range_cm-1": [491, 690], "kinetic_energy_percent": {"O": 89}}, {"branches": 1, "range_cm-1": [699, 730], "kinetic_energy_percent": {"O": 86}}], "zero_point_energy_meV_per_atom": 74.5, "vibrational_free_energy_meV_per_atom": {"50 K": 74, "100 K": 74, "200 K": 68, "298 K": 56, "600 K": -15, "1000 K": -164}, "vibrational_entropy_J_per_K_mol_atoms": {"50 K": 0.3, "100 K": 2.2, "200 K": 8.5, "298 K": 14.9, "600 K": 29.5, "1000 K": 41.6}, "isochoric_heat_capacity_J_per_K_mol_atoms": {"50 K": 1.0, "100 K": 5.2, "200 K": 13.5, "298 K": 18.2, "600 K": 22.9, "1000 K": 24.2}, "isochoric_specific_heat_at_298_K_J_per_g_K": 0.593, "mean_on_site_force_constant_N_per_m": {"Ni": 199, "Cr": 349, "Ti": 347, "O": 229}, "rms_displacement_along_one_axis_at_298_K_Å": {"Ni": 0.062, "Cr": 0.054, "Ti": 0.058, "O": 0.066}, "rms_displacement_along_one_axis_at_0_K_Å": {"Ni": 0.038, "Cr": 0.035, "Ti": 0.037, "O": 0.051}, "rms_displacement_by_axis_at_298_K_Å": {"Ni": {"c": 0.065, "perpendicular to c": 0.06}, "Cr": {"c": 0.055, "perpendicular to c": 0.054}, "Ti": {"c": 0.058, "perpendicular to c": 0.057}, "O": {"c": 0.068, "perpendicular to c": 0.064}}}, "structure": {"cell": {"a": 5.01, "c": 13.675}, "sites": [["Ni", "3a", 0, 0, 0], ["Cr", "3a", 0, 0, 0.2029], ["Cr", "3a", 0, 0, 0.6997], ["Ti", "3a", 0, 0, 0.4987], ["O", "9b", 0.0013, 0.3136, 0.1072], ["O", "9b", 0.0416, 0.6777, 0.2697]], "relaxed_in": "r²SCAN+U (U = 2.4 eV on Ni, 1 eV on Cr and 1.4 eV on Ti)", "starting_structure": "a calculated one from the Alexandria database"}, "ground_state": {"method": "r²SCAN+U", "program": "dft", "energy_above_hull_meV_per_atom": 16, "magnetic_order": "ferrimagnetic"}, "notes_on_the_results": {"notes": ["The zone's boundary is listed only where a wave doubles the cell. The softest mode there has 30% of its kinetic energy on Ni, 29% on Cr, 22% on O and 19% on Ti. Ni moves furthest."]}, "run_times": {"this_property": ["r²SCAN+U single point (10 atoms, 200 k-points, spin-polarised): 24 s on 4 vCPUs (AMD EPYC).", "r²SCAN+U single point, 92 runs (spin-polarised): from 14 s (10 atoms, 200 k-points) to 43 s (20 atoms, 100 k-points) on 16 vCPUs, summing to 44 min.", "PBEsol+U single point, 2 runs (10 atoms, spin-polarised): 11 s (98 k-points) and 22 s (432 k-points) on 4 vCPUs (AMD EPYC).", "PBEsol+U relaxation (10 atoms, 98 k-points, spin-polarised, 6 steps): 15 s on 4 vCPUs (AMD EPYC).", "PBEsol+U single point with band energies (10 atoms, 432 k-points, bands at 115 k-points, spin-polarised): 12 s on 16 vCPUs (AMD EPYC).", "PBEsol+U single point with band energies, 2 runs (10 atoms, 432 k-points, spin-polarised): 23 s (bands at 15 k-points) and 28 s (bands at 61 k-points) on 4 vCPUs (AMD EPYC).", "PBEsol+U DFPT permittivity and Born charges with their ground state (10 atoms, 196 k-points, further k-points of its own for the field's response, spin-polarised): 21 s on 16 vCPUs (AMD EPYC).", "phonopy, phonon spectrum and thermal properties from given force constants (10 atoms): 5 s on 4 vCPUs (AMD EPYC).", "phonopy, phonon density of states from given force constants (10 atoms): 4 s on 4 vCPUs (AMD EPYC).", "phonopy, phonon dispersion from given force constants (10 atoms): 2 s on 4 vCPUs (AMD EPYC).", "Together these used 12 vCPU-hours."]}}